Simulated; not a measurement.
{"formula": "AcCoC2", "space_group": "Amm2", "property": "orbital make-up of the electronic states", "method": {"name": "r²SCAN, with Löwdin's projections of the states", "program": "our DFT code", "known_error": "In our tests on 61 crystals, our DFT code and VASP agreed within 0.05 eV on a centre and 1 point on a share nine times in ten, but another choice of orbitals often changes a share by 10 to 60% of itself, and typically moves a centre by 0.1 eV, or by 0.3 for an early metal's d and 0.7 for a metal's p."}, "notes": ["Our DFT code projects the states on free atoms' orbitals, made orthogonal by Löwdin's method, and our own script averages over energy, so counts and shares are approximate.", "A shell's centre is the mean energy of the middle 80% of its filled states, over all its element's atoms, and its marks are the means around their 10% and 90% points. Its count includes its share of the bonds, so a formally empty shell has one too.", "Energies are from the Fermi level, and states are counted down to −12 eV, or −17 for Ac 6d and C 2p. A shell may have gaps between its marks, so its centre is a mean and needn't be a level. Weight in a distant band can pull a mark far out, and the centre too.", "Densities of states are of both spins, and are converged to about 5%, except beside narrow peaks and in dips. Those at the Fermi level are averaged over about 0.1 eV, so beside a steep edge they take in its tail.", "The rest of the states lies in shells that aren't named, such as most elements' outer s, or in no orbital, as between the atoms. Most metals' empty p shells aren't projected on, so their neighbours' counts and shares take in part of that weight.", "The d shell of Ac is wide enough to take in part of the neighbours' states, so its weight in the filled states and at the Fermi level can be too high.", "The f shell of Ac is empty in the free atom, so its count is mixed in from other states, and its weight in the filled states and at the Fermi level depends much on the projection.", "The values leave out spin–orbit coupling.", "The remaining notes are on the crystal's structure and ground state.", "r²SCAN puts the magnetic metals Cr, Fe and Co too low in energy beside many of their compounds, so one that has been made can seem unstable, most of all where that element is among its competing phases."], "caution": "The crystal's structure or ground state is in some doubt; see the notes after the results.", "structure": {"cell": {"a": 4.123, "b": 4.573, "c": 6.216}, "sites": [["Ac", "2a", 0, 0, 0], ["Co", "2b", 0.5, 0, 0.3879], ["C", "4e", 0.5, 0.15, 0.6896]], "relaxed_in": "r²SCAN", "starting_structure": "a calculated one, made by putting other elements into a structure from the Materials Project or the Crystallography Open Database and relaxing it with the learned potential PET-OMat"}, "values": {"filled_shells": {"Ac 6d": {"electrons_per_atom": 2.0, "centre_eV": -3.96, "lower_mark_eV": -12.3, "upper_mark_eV": -0.9}, "Ac 5f": {"electrons_per_atom": 0.5, "centre_eV": -3.13, "lower_mark_eV": -7.5, "upper_mark_eV": -0.6}, "Co 3d": {"electrons_per_atom": 7.8, "centre_eV": -1.58, "lower_mark_eV": -3.9, "upper_mark_eV": -0.6}, "C 2p": {"electrons_per_atom": 3.2, "centre_eV": -4.85, "lower_mark_eV": -11.3, "upper_mark_eV": -1.5}}, "states_at_the_fermi_level_per_eV_per_atom": 0.3, "mean_states_per_eV_per_atom_in_ranges_from_the_fermi_level": {"−1.5 to 0 eV": 0.85, "−0.3 to 0 eV": 0.37, "0 to 0.3 eV": 0.3, "0 to 1.5 eV": 0.35}, "shares_at_the_fermi_level_percent": {"Co 3d": 53, "Ac 6d": 19, "C 2p": 18, "Ac 5f": 4, "the rest": 6}, "states_at_the_fermi_level_per_eV_per_atom_of_its_element": {"Ac 6d": 0.23, "Ac 5f": 0.051, "Co 3d": 0.65, "C 2p": 0.11}}, "ground_state": {"method": "r²SCAN", "program": "our DFT code", "energy_above_hull_meV_per_atom": 30, "magnetic_order": "antiferromagnetic", "kind_of_order_is_decided_in_this_method": false}, "notes_on_the_results": {"notes": ["Within 1.5 eV of the Fermi level the density of states, per eV and atom and averaged over about 0.1 eV, is highest (1.52) at −1.10 eV. It stays above half of that from −2.48 to −0.88 eV, which reaches beyond those 1.5 eV. Within 1.5 eV of the Fermi level it is lowest (0.25) at +1.30 eV.", "The remaining notes are on the crystal's structure and ground state.", "Another structure of this formula, one built by analogy with a form of LaCoC₂, in space group Cc, lies 11 meV per atom below the crystal.", "The magnetic order is undecided, since the lowest states are too close to rank with confidence. Only some starts reach its moments, and DFT often gives such a metal moments that the real one lacks, so this one's may not be real."]}, "run_times": {"this_property": ["Our DFT code, r²SCAN single point with density of states (8 atoms, 490 k-points, 2,592-point k-mesh for the density of states, spin-polarised): 2.1 min on 16 vCPUs (Intel Xeon)."]}}